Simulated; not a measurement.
{"material": "Al(111) on Ti-ended Ti₂SC(0001) (211 MAX structure)", "family": "metal films on conducting carbides and nitrides", "design": {"metal": "Al(111)", "substrate": "Ti2SC(0001):Ti"}, "interface": "Al(111) on Ti-ended Ti₂SC(0001) (211 MAX structure)", "metal_structure": "fcc", "model": "A clean film on a clean face, at 0 K. It is strained to a common cell with at least six of its atoms to a layer, and never to a smaller one or a multiple of that, even where the two lattices match, so it usually meets the face at many different sites. The work of adhesion is the work to part them, or twice the metal's surface energy if that is less. The contact angle follows from it by the Young–Dupré equation.", "method": "r²SCAN+rVV10 with PAW at 450 eV, in the DFT code. The learned potential PET-MAD searched for the face's reconstruction and the film's placing, and DFT relaxed the lowest that it found, with the ceramic's lower half held and the film's outer layers rigid. There is no dipole correction. Each material's crystal and surface energy, and an insulator's band edges, were calculated once beforehand, and aren't among this design's timed runs.", "check_against_measurements": {"summary": "The work of adhesion was compared with published wetting, mostly read at second hand (Samsonov 1980, Xiao 1996, Nicholas 1998, Frage 2002, and others). Nearly all is of liquid drops, whose works were divided by 0.78, the median ratio of the liquids' measured tensions to the calculated surface energies. Only six pairs on these crystals were scored, too few for a verdict. Changes between Ag, Cu, Co and Ni on TiN were 0.89 J/m² off, against 1.68 for predicting none. The one change of substrate was 2.7 J/m² off, against a single doubtful angle for Co on ZrN, so the least change is supported only for a change of metal. On TiN and TiC, Ag, Cu, Co and Sn came out 0.5 to 1.2 J/m² too high. Pairs that reacted in the laboratory or were disputed were left out, though some are allowed here, such as Co on TiC. The angle was not scored, and the height is unchecked. Those six are all on the rock salt structure. Two that were found later, Cu on Mo₂C and Ag on Ti₂SnC, were missed by 0.1 and 0.2 J/m². The second was calculated to wet fully, so its value is just twice silver's surface energy. The other structures are unchecked, as are films of Sb, Bi and compounds.", "properties": {"work of adhesion": {"bar": "missed, with an error in a change of 1.30 J/m² where at most 0.45 was allowed, on 4 independent changes where 8 were needed", "least_change_taken_as_resolved": "1.5 J/m²"}}}, "warnings": ["This face's ending names its highest atoms, or an ionic crystal's highest cation, which needn't make up its whole outer plane."], "work_of_adhesion_J_per_m2": 2.06, "work_to_part_J_per_m2": 3.52, "work_to_part_before_sides_relax_J_per_m2": 3.71, "work_to_part_by_PET_MAD_J_per_m2": 3.42, "given_back_as_sides_relax_J_per_m2": {"film": 0.13, "ceramic": 0.06}, "contact_angle_degrees": 0, "metal_surface_energy_J_per_m2": 1.03, "ceramic_surface_energy_mean_of_both_faces_J_per_m2": 2.76, "first_layer_above_highest_ceramic_atom_angstrom": 2.35, "first_layer_to_nearest_ceramic_atom": {"Al–S": {"least_angstrom": 6.35, "mean_angstrom": 6.4, "film_atoms": 9, "film_atoms_near_the_least": 9, "near_means_within_angstrom": 0.35}, "Al–Ti": {"least_angstrom": 2.66, "mean_angstrom": 2.73, "film_atoms": 9, "film_atoms_near_the_least": 9, "near_means_within_angstrom": 0.35}, "Al–C": {"least_angstrom": 3.46, "mean_angstrom": 3.64, "film_atoms": 9, "film_atoms_near_the_least": 9, "near_means_within_angstrom": 0.35}}, "in_the_top_angstrom_of_a_cell_of_the_bare_face": "1 Ti", "area_angstrom2": 61.9, "film_principal_strains": [-0.001, -0.001], "angle_as_laid_between_film_shortest_in_plane_bond_and_face_shortest_repeat_degrees": 19.1, "k_mesh": [4, 4, 1], "crystals": ["Ti₂SC is indexed in P63/mmc, with a = 3.195 Å, c = 11.201 Å, as DFT relaxed it. It started from the Crystallography Open Database's entry 9008971, which PET-MAD relaxed first."], "structure_relaxed_by_PET_MAD": {"cell_angstrom": [[1.598, -8.302, 0.0], [7.989, -2.767, 0.0], [0.0, 0.0, 29.754]], "elements": ["S", "S", "S", "S", "S", "S", "S", "Ti", "Ti", "Ti", "Ti", "Ti", "Ti", "Ti", "C", "C", "C", "C", "C", "C", "C", "Ti", "Ti", "Ti", "Ti", "Ti", "Ti", "Ti", "S", "S", "S", "S", "S", "S", "S", "Ti", "Ti", "Ti", "Ti", "Ti", "Ti", "Ti", "C", "C", "C", "C", "C", "C", "C", "Ti", "Ti", "Ti", "Ti", "Ti", "Ti", "Ti", "Al", "Al", "Al", "Al", "Al", "Al", "Al", "Al", "Al", "Al", "Al", "Al", "Al", "Al", "Al", "Al", "Al", "Al", "Al", "Al", "Al", "Al", "Al", "Al", "Al", "Al", "Al", "Al", "Al", "Al", "Al", "Al", "Al", "Al", "Al", "Al"], "positions_angstrom": [[6.39, -7.38, 5.5], [3.195, -7.38, 5.5], [4.793, -4.612, 5.5], [1.597, -4.612, 5.5], [3.195, -1.845, 5.5], [7.988, -4.612, 5.5], [7.988, -10.147, 5.5], [4.792, -6.457, 7.004], [1.597, -6.457, 7.004], [3.194, -3.69, 7.004], [7.988, -6.457, 7.004], [1.597, -0.922, 7.004], [6.39, -3.69, 7.004], [6.39, -9.224, 7.004], [7.988, -8.302, 8.258], [4.793, -8.302, 8.258], [6.391, -5.534, 8.258], [3.195, -5.534, 8.258], [4.793, -2.767, 8.258], [1.597, -2.767, 8.258], [9.586, -11.069, 8.258], [6.391, -7.38, 9.351], [3.196, -7.38, 9.351], [4.793, -4.612, 9.351], [1.598, -4.612, 9.351], [3.196, -1.845, 9.351], [7.989, -4.612, 9.351], [7.989, -10.147, 9.351], [4.791, -6.462, 11.059], [1.594, -6.457, 11.06], [3.197, -3.692, 11.059], [7.991, -6.454, 11.061], [1.591, -0.923, 11.061], [6.391, -3.697, 11.062], [6.39, -9.226, 11.055], [6.398, -7.374, 12.746], [3.181, -7.375, 12.745], [4.792, -4.63, 12.745], [1.607, -4.606, 12.743], [3.184, -1.844, 12.743], [7.987, -4.612, 12.767], [7.987, -10.159, 12.744], [7.989, -8.308, 13.858], [4.794, -8.296, 13.854], [6.414, -5.568, 13.905], [3.193, -5.54, 13.888], [4.78, -2.773, 13.858], [1.611, -2.729, 13.901], [-0.044, -0.008, 13.906], [4.791, -6.486, 15.001], [1.571, -6.444, 14.992], [3.208, -3.688, 14.994], [8.093, -6.507, 14.996], [1.594, -0.808, 14.996], [6.289, -3.755, 14.996], [6.384, -9.23, 14.953], [8.73, -11.566, 17.464], [5.901, -10.755, 17.26], [11.115, -12.948, 17.424], [7.907, -8.884, 17.264], [5.249, -8.115, 17.259], [10.836, -9.902, 17.269], [8.73, -14.336, 17.423], [6.27, -13.32, 17.27], [11.541, -15.575, 17.26], [9.53, -12.943, 19.697], [6.868, -11.999, 19.618], [12.213, -13.884, 19.655], [9.011, -10.13, 19.669], [6.333, -9.249, 19.628], [11.67, -11.103, 19.609], [10.051, -15.709, 19.604], [7.368, -14.793, 19.658], [12.731, -16.626, 19.606], [10.593, -14.166, 21.951], [7.93, -13.244, 21.951], [5.267, -12.322, 21.951], [10.06, -11.399, 21.951], [7.398, -10.477, 21.951], [4.735, -9.554, 21.951], [9.528, -8.632, 21.951], [6.865, -7.709, 21.951], [4.202, -6.787, 21.951], [8.463, -11.707, 24.254], [5.8, -10.784, 24.254], [11.126, -12.629, 24.254], [7.93, -8.939, 24.254], [5.267, -8.017, 24.254], [10.593, -9.862, 24.254], [8.995, -14.474, 24.254], [6.332, -13.552, 24.254], [11.658, -15.396, 24.254]]}, "structure_relaxed_by_DFT": {"cell_angstrom": [[1.598, -8.302, 0.0], [7.989, -2.767, 0.0], [0.0, 0.0, 29.754]], "elements": ["S", "S", "S", "S", "S", "S", "S", "Ti", "Ti", "Ti", "Ti", "Ti", "Ti", "Ti", "C", "C", "C", "C", "C", "C", "C", "Ti", "Ti", "Ti", "Ti", "Ti", "Ti", "Ti", "S", "S", "S", "S", "S", "S", "S", "Ti", "Ti", "Ti", "Ti", "Ti", "Ti", "Ti", "C", "C", "C", "C", "C", "C", "C", "Ti", "Ti", "Ti", "Ti", "Ti", "Ti", "Ti", "Al", "Al", "Al", "Al", "Al", "Al", "Al", "Al", "Al", "Al", "Al", "Al", "Al", "Al", "Al", "Al", "Al", "Al", "Al", "Al", "Al", "Al", "Al", "Al", "Al", "Al", "Al", "Al", "Al", "Al", "Al", "Al", "Al", "Al", "Al", "Al"], "positions_angstrom": [[6.39, -7.38, 5.5], [3.195, -7.38, 5.5], [4.793, -4.612, 5.5], [1.597, -4.612, 5.5], [3.195, -1.845, 5.5], [7.988, -4.612, 5.5], [7.988, -10.147, 5.5], [4.792, -6.457, 7.004], [1.597, -6.457, 7.004], [3.194, -3.69, 7.004], [7.988, -6.457, 7.004], [1.597, -0.922, 7.004], [6.39, -3.69, 7.004], [6.39, -9.224, 7.004], [7.988, -8.302, 8.258], [4.793, -8.302, 8.258], [6.391, -5.534, 8.258], [3.195, -5.534, 8.258], [4.793, -2.767, 8.258], [1.597, -2.767, 8.258], [9.586, -11.069, 8.258], [6.391, -7.38, 9.351], [3.196, -7.38, 9.351], [4.793, -4.612, 9.351], [1.598, -4.612, 9.351], [3.196, -1.845, 9.351], [7.989, -4.612, 9.351], [7.989, -10.147, 9.351], [4.793, -6.458, 11.051], [1.598, -6.454, 11.052], [3.2, -3.69, 11.051], [7.992, -6.45, 11.053], [1.594, -0.922, 11.053], [6.396, -3.693, 11.054], [6.393, -9.223, 11.042], [6.4, -7.371, 12.731], [3.188, -7.375, 12.724], [4.8, -4.623, 12.726], [1.607, -4.602, 12.721], [3.194, -1.842, 12.727], [7.991, -4.607, 12.755], [7.993, -10.152, 12.729], [7.996, -8.303, 13.84], [4.802, -8.291, 13.836], [6.41, -5.554, 13.883], [3.199, -5.534, 13.853], [4.788, -2.771, 13.84], [1.615, -2.739, 13.875], [-0.023, 0.001, 13.884], [4.791, -6.477, 14.958], [1.585, -6.433, 14.947], [3.212, -3.687, 14.95], [8.069, -6.49, 14.955], [1.613, -0.839, 14.953], [6.323, -3.725, 14.96], [6.392, -9.225, 14.92], [8.654, -11.611, 17.492], [5.818, -10.736, 17.248], [11.096, -12.898, 17.421], [7.929, -8.966, 17.256], [5.286, -8.071, 17.25], [10.818, -9.944, 17.242], [8.772, -14.384, 17.43], [6.29, -13.311, 17.24], [11.523, -15.568, 17.226], [9.533, -12.95, 19.716], [6.857, -11.999, 19.65], [12.201, -13.876, 19.674], [9.01, -10.15, 19.693], [6.334, -9.251, 19.64], [11.678, -11.099, 19.637], [10.056, -15.724, 19.632], [7.381, -14.79, 19.685], [12.731, -16.628, 19.601], [10.593, -14.164, 21.982], [7.93, -13.241, 21.982], [5.267, -12.319, 21.982], [10.06, -11.396, 21.982], [7.397, -10.474, 21.982], [4.734, -9.551, 21.982], [9.528, -8.629, 21.982], [6.865, -7.706, 21.982], [4.202, -6.784, 21.982], [8.462, -11.704, 24.285], [5.8, -10.781, 24.285], [11.125, -12.626, 24.285], [7.93, -8.936, 24.285], [5.267, -8.014, 24.285], [10.593, -9.859, 24.285], [8.995, -14.471, 24.285], [6.332, -13.549, 24.285], [11.658, -15.394, 24.285]]}, "work_of_adhesion_is_capped": "The calculated work to part is larger than the metal's own work of cohesion, so the work of adhesion is the latter. The work to part is the interface's, and a margin of under about 0.1 J/m² doesn't settle which would break first.", "run_times": ["search of a film's placings with PET-MAD (92 atoms): 41 s on 16 vCPUs (AMD EPYC).", "r²SCAN+rVV10 relaxation of a slab, 5 runs (36 to 92 atoms): 34 to 178 s each on 16 vCPUs (AMD EPYC, Intel Xeon)."]}